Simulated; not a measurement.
{"material": "amorphous Si₇₄Ge₁₆Sr₁₀ oxide", "family": "silicate glasses and oxynitrides", "design": {"base": "Si", "second": "Sr", "second_percent": 10, "third": "Ge", "third_percent": 16, "fourth": null, "fourth_percent": 0, "nitrogen": 0}, "nominal_atomic_percent": {"Ge": 5.52, "O": 65.52, "Si": 25.52, "Sr": 3.45}, "method": "One cell of this glass, which learned potentials quenched from the melt and DFT then relaxed. One cell's values scatter about the glass's. Springs kept the hot anions from pairing. So fast a quench leaves more disorder than a real glass has, and the composition may really crystallise or unmix. VASP then calculated the cells in r²SCAN+rVV10 at one k-point, without spin. A cell counts as relaxed if no force is over 0.15 eV/Å. A learned potential proposes how the ions follow a strain or a field, and directions in which it slides are pinned. That can leave one cell's modulus a fifth too high. The moduli are Voigt's averages, an upper bound. Neighbours are counted within 1.32 times the cation's usual distance to its three nearest anions, and their means are over the cations. The mean bond length averages each kind of bond's median. The formation energy is from the elements' crystals and molecules, whose runs had their own cutoff and k-meshes, with no correction. The electrons' responses are plain r²SCAN's. The spectrum is of independent electrons on a finer mesh, with the empty bands raised by HSE06's shift. Tauc's line is fitted where α is 30,000 to 200,000 per cm, and no gap is given where it ends well below the cells' lowest transitions. The index is at 633 nm, from ε∞ in a finite field, with that spectrum's dispersion.", "check_against_measurements": {"summary": "Against measurements on dense films and bulk glasses of oxides and oxynitrides, this method's mean error, and its root-mean-square error in a change, were: density 1% low and 5% (45 cases); Young's modulus 18% low and 21% (29 cases); index 1% high and 3% (34 cases); dielectric constant κ 3% low and 37% (76 cases); Tauc gap 13% low and 23% (31 cases, and 1 with no value). Over amorphous materials of all sorts, they were 1% high and 2% for 50 bond lengths, and 1% high and 13% for 53 coordination numbers. No formation energy or thermal conductivity was compared.", "properties": {"density": {"bar": "met", "least_change_taken_as_resolved": "12%"}, "Young's modulus": {"bar": "missed, with an error in a change of 21% (23% among films), against a bar of 11% and 64% for predicting no change", "least_change_taken_as_resolved": "26%"}, "refractive index": {"bar": "missed, with an error in a change of 4.1% among films, against a bar of 3.5% and 19% for predicting no change", "least_change_taken_as_resolved": "7%"}, "dielectric constant κ": {"bar": "missed, with an error in a change of 37% (45% among films), against a bar of 15% and 90% for predicting no change", "least_change_taken_as_resolved": "57%"}, "Tauc gap": {"bar": "missed, with an error in a change of 23%, against a bar of 9% and 39% for predicting no change", "least_change_taken_as_resolved": "26%"}, "mean bond length": {"bar": "missed, with an error in a change of 2.7% among films, against a bar of 2% and 22% for predicting no change", "least_change_taken_as_resolved": "4%"}, "mean coordination number": {"bar": "missed, with an error in a change of 13% (15% among films), against a bar of 10% and 69% for predicting no change", "least_change_taken_as_resolved": "17%"}}}, "atoms_in_the_cell": {"Ge": 6, "O": 67, "Si": 26, "Sr": 3}, "density_g_per_cm3": 2.76, "youngs_modulus_gpa": 73.367, "mean_coordination": 4.314, "mean_bond_length_angstrom": 1.785, "formation_energy_ev_per_atom": -2.789, "static_dielectric_constant": 5.123, "refractive_index": 1.53, "tauc_gap_ev": 6.017, "bulk_modulus_gpa": 53.518, "shear_modulus_gpa": 28.85, "electronic_dielectric_constant": 2.31, "hse06_gap_between_levels_at_gamma_ev": 5.17, "failures": [], "structure_from_the_learned_potential": {"cubic_cell_side_angstrom": 11.482, "positions_angstrom": {"Ge": [[6.88, 3.357, 2.822], [10.055, 10.086, 7.78], [5.428, 0.929, 7.334], [5.925, 7.413, 2.638], [4.816, 5.268, 1.472], [9.848, 0.407, 10.212]], "O": [[0.545, 10.042, 2.09], [3.437, 9.057, 9.943], [8.535, 6.934, 6.668], [5.808, 11.012, 6.361], [7.676, 8.203, 0.03], [7.571, 7.811, 8.96], [3.804, 4.225, 5.462], [2.006, 5.489, 6.896], [6.322, 8.39, 6.615], [4.406, 5.084, 11.24], [7.482, 5.675, 10.515], [11.005, 7.625, 6.005], [6.189, 6.455, 1.156], [5.616, 3.721, 1.687], [3.241, 6.921, 5.218], [3.396, 2.709, 0.144], [1.647, 5.041, 4.274], [2.722, 11.185, 3.207], [1.152, 3.501, 11.147], [7.601, 1.853, 2.507], [10.484, 10.492, 11.036], [4.503, 6.313, 2.919], [4.019, 1.934, 4.024], [8.523, 9.541, 7.209], [7.733, 3.151, 9.799], [6.096, 3.658, 4.346], [0.506, 5.98, 8.926], [9.416, 4.115, 0.163], [11.182, 10.249, 6.501], [4.489, 0.822, 1.609], [9.315, 9.304, 1.864], [7.223, 6.791, 3.726], [3.625, 0.372, 10.528], [10.196, 7.873, 11.324], [6.041, 9.095, 2.559], [3.186, 6.101, 9.173], [11.46, 3.442, 8.708], [10.662, 9.398, 4.112], [9.888, 0.141, 2.633], [2.874, 4.582, 1.832], [1.026, 8.673, 10.821], [3.094, 7.228, 0.106], [10.517, 5.185, 6.8], [10.654, 8.922, 8.941], [9.131, 6.674, 1.855], [5.843, 1.659, 11.037], [10.847, 1.735, 10.717], [1.92, 8.02, 7.981], [2.112, 1.931, 2.102], [2.652, 8.58, 3.114], [0.651, 3.908, 1.996], [2.026, 10.661, 8.621], [4.325, 9.236, 5.028], [9.637, 6.008, 4.422], [5.395, 7.284, 10.134], [9.546, 5.094, 9.236], [1.633, 1.604, 9.31], [6.645, 1.071, 8.576], [8.312, 4.421, 2.88], [0.893, 6.523, 2.112], [3.821, 0.959, 7.981], [2.81, 9.83, 0.901], [5.394, 2.308, 6.323], [9.9, 0.191, 8.495], [1.634, 9.054, 5.356], [4.131, 9.44, 7.569], [8.205, 0.706, 10.748]], "Si": [[5.184, 9.507, 6.362], [8.533, 4.462, 10.377], [4.059, 6.446, 10.497], [4.331, 1.427, 0.083], [3.352, 1.129, 2.775], [0.025, 9.06, 5.441], [2.971, 8.412, 4.68], [0.556, 2.584, 9.95], [2.108, 3.245, 1.081], [2.712, 5.409, 5.43], [10.863, 4.907, 8.349], [10.509, 10.175, 2.684], [9.899, 6.439, 5.952], [4.782, 3.017, 5.009], [2.14, 9.916, 2.37], [2.838, 9.262, 8.465], [7.72, 8.129, 7.393], [8.524, 5.996, 3.236], [2.798, 0.525, 9.139], [8.996, 8.006, 0.954], [2.587, 8.723, 11.261], [10.987, 9.04, 10.507], [7.077, 1.699, 10.007], [1.93, 6.408, 8.216], [6.99, 7.198, 10.371], [1.482, 5.194, 2.669]], "Sr": [[11.332, 5.694, 0.175], [7.274, 11.035, 2.02], [9.957, 2.494, 1.944]]}}, "structure_relaxed_by_dft": {"cubic_cell_side_angstrom": 11.458, "positions_angstrom": {"Ge": [[6.865, 3.32, 2.791], [10.057, 10.093, 7.762], [5.394, 0.934, 7.353], [5.896, 7.398, 2.634], [4.771, 5.249, 1.471], [9.832, 0.401, 10.217]], "O": [[0.546, 9.95, 2.05], [3.44, 9.009, 9.907], [8.537, 6.946, 6.643], [5.796, 11.009, 6.369], [7.642, 8.194, 0.038], [7.583, 7.804, 8.945], [3.823, 4.249, 5.386], [2.008, 5.458, 6.867], [6.311, 8.388, 6.622], [4.414, 5.034, 11.192], [7.474, 5.664, 10.503], [11.006, 7.631, 5.988], [6.158, 6.423, 1.156], [5.543, 3.688, 1.724], [3.265, 6.939, 5.247], [3.362, 2.697, 0.154], [1.65, 5.105, 4.243], [2.664, 11.152, 3.203], [1.14, 3.517, 11.125], [7.609, 1.844, 2.394], [10.496, 10.464, 11.027], [4.471, 6.302, 2.93], [3.985, 1.898, 4.064], [8.52, 9.55, 7.195], [7.711, 3.128, 9.807], [6.139, 3.526, 4.359], [0.501, 5.952, 8.904], [9.419, 4.113, 0.162], [11.194, 10.26, 6.493], [4.446, 0.817, 1.638], [9.295, 9.277, 1.864], [7.205, 6.792, 3.719], [3.599, 0.35, 10.54], [10.156, 7.852, 11.282], [6.019, 9.083, 2.52], [3.179, 6.074, 9.141], [11.424, 3.421, 8.681], [10.646, 9.42, 4.112], [9.913, 0.154, 2.567], [2.868, 4.606, 1.809], [1.035, 8.605, 10.8], [3.117, 7.183, 0.108], [10.505, 5.179, 6.768], [10.65, 8.907, 8.912], [9.106, 6.649, 1.84], [5.82, 1.639, 11.053], [10.812, 1.745, 10.726], [1.899, 7.988, 7.948], [2.084, 1.956, 2.134], [2.671, 8.541, 3.099], [0.65, 3.953, 1.993], [1.982, 10.614, 8.642], [4.352, 9.241, 4.991], [9.631, 6.016, 4.397], [5.392, 7.252, 10.087], [9.511, 5.071, 9.2], [1.604, 1.58, 9.327], [6.618, 1.051, 8.593], [8.28, 4.41, 2.88], [0.89, 6.571, 2.063], [3.786, 0.921, 7.992], [2.828, 9.792, 0.889], [5.31, 2.342, 6.388], [9.898, 0.221, 8.492], [1.659, 9.073, 5.334], [4.086, 9.429, 7.521], [8.177, 0.672, 10.749]], "Si": [[5.177, 9.503, 6.35], [8.516, 4.447, 10.361], [4.068, 6.401, 10.459], [4.301, 1.415, 0.11], [3.31, 1.123, 2.803], [0.049, 9.07, 5.428], [2.994, 8.416, 4.668], [0.539, 2.583, 9.941], [2.086, 3.255, 1.088], [2.727, 5.424, 5.403], [10.83, 4.888, 8.319], [10.499, 10.151, 2.66], [9.898, 6.447, 5.927], [4.773, 2.994, 5.013], [2.137, 9.867, 2.352], [2.813, 9.229, 8.441], [7.723, 8.135, 7.377], [8.499, 5.984, 3.227], [2.766, 0.499, 9.154], [8.97, 7.987, 0.949], [2.599, 8.675, 11.233], [10.978, 9.008, 10.481], [7.051, 1.678, 10.02], [1.922, 6.38, 8.186], [6.984, 7.185, 10.342], [1.483, 5.249, 2.64]], "Sr": [[11.303, 5.695, 0.148], [7.259, 11.006, 1.914], [9.972, 2.505, 1.958]]}}, "run_times": ["melt and quench on the learned potential PET-MAD-S 1.6 (with VASP's single points, to correct its pressure), 6 runs (99 to 102 atoms): 4,808 to 7,058 s each on 4 vCPUs (AMD EPYC).", "r²SCAN+rVV10 relaxation in VASP, 6 runs (99 to 102 atoms): 527 to 3,097 s each on 16 vCPUs (AMD EPYC, Intel Xeon).", "r²SCAN response to a field in VASP, 4 runs (99 to 102 atoms): 914 to 2,741 s each on 16 vCPUs (AMD EPYC, Intel Xeon).", "r²SCAN+rVV10 force constants in VASP, 4 runs (99 to 102 atoms): 1,252 to 1,494 s each on 16 vCPUs (AMD EPYC, Intel Xeon).", "r²SCAN+rVV10 elastic constants in VASP, 6 runs (99 to 102 atoms): 1,915 to 3,014 s each on 16 vCPUs (AMD EPYC, Intel Xeon).", "HSE06 levels in VASP, 4 runs (99 to 102 atoms): 180 to 227 s each on 16 vCPUs (AMD EPYC, Intel Xeon).", "r²SCAN optical spectrum in VASP, 4 runs (99 to 102 atoms): 408 to 935 s each on 16 vCPUs (AMD EPYC, Intel Xeon).", "r²SCAN response to a field in VASP (again, by damped steps, as the Born charges had missed their sum rule) (99 atoms): 2,896 s on 16 vCPUs (AMD EPYC)."]}